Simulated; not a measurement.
{"material": "Pm-3m FeRh(110) on P4/mmm CuAu(001)", "family": "joints between two conductors", "design": {"substrate": "CuAu", "film": "FeRh", "fit": 1}, "method": "One abrupt interface between two stoichiometric slabs in vacuum, at 0 K, with the film strained to the substrate. Indices are on the axes of each space group's standard setting. Each crystal was relaxed beforehand in r²SCAN+rVV10 in VASP. The learned potential PET-MAD ranked its faces and endings, and with D3 chose the arrangement, and but for magnetic metals and some other magnets set the film's thinning and inner displacements and each slab's far face, which DFT holds as they are. r²SCAN+rVV10 in our DFT code (PAW, 480 eV, dipole correction) relaxed up to 6 Å on each side of the interface, and the same atoms of each slab alone, for up to three pairs of endings. The values are those of the pair with the highest work of separation less the cost of its two cuts, which is the potential's less what the bare slabs gain in DFT.", "check_against_measurements": {"summary": "The works were compared with published values for 30 pairs. The 6 pairs of solid elements, whose values rest on estimated surface energies, were 0.27 J/m² off (root mean square), but the 24 of a metal on a carbide, nitride or boride, mostly measured as liquid drops and then raised by 28% (the median by which the solid metals' calculated surface energies exceed their liquids' measured surface tensions), were 1.3 J/m² too high on average, and their differences hardly beat predicting none (1.15 against 1.26 J/m²). The work functions of 41 faces, nearly all of elements, were 0.31 eV off, and 0.11 eV too low on average. Works between other compounds, and the distance, are unchecked. About a fifth of the library was added after this comparison: most of its magnets, ordered alloys and semimetals, every crystal of over 24 atoms, and those with Pr, Nd or a noble gas.", "properties": {"work of separation": {"bar": "missed, with an error in a change of 1.18 J/m², against a bar of 0.45 and 1.44 for predicting no change", "least_change_taken_as_resolved": "1.45 J/m²"}, "contact potential": {"bar": "missed, with an error in a change of 0.41 eV, against a bar of 0.30 and 0.82 for predicting no change", "least_change_taken_as_resolved": "0.45 eV"}}}, "warnings": ["r²SCAN often makes a magnetic metal's moments too large, as it may FeRh's.", "Nothing tests how far the two crystals would react in time, or whether this interface could be grown. Other faces, endings or oxygen contents can give very different values."], "caution": "Some of these results are doubtful; see the notes after them.", "substrate": {"formula": "CuAu", "space_group": "P4/mmm", "face": "(001)", "cells_in_the_ending": 1, "outer_planes_before_relaxing": "Cu, Au at 1.7 Å", "on_the_relaxed_bare_face": "each element's outermost atom lies at a depth of 0.0 Å for Cu and 1.5 Å for Au", "bare_work_function_eV": 4.37}, "film": {"formula": "FeRh", "space_group": "Pm-3m", "face": "(110)", "cells_in_the_ending": 1, "outer_planes_before_relaxing": "FeRh, FeRh at 2.1 Å", "on_the_relaxed_bare_face": "each element's outermost atom lies at a depth of 0.0 Å for Fe and 0.2 Å for Rh", "note": "The lattice lengths are the unstrained crystal's, and the bare levels the strained film's.", "bare_work_function_eV": 4.87}, "fit": "2 cells of FeRh(110) on 3 of CuAu(001), with [001] along [100], in 25.2 Å² and 48 atoms; the film is strained by +3.0% and −2.9% in the plane and −0.1% along its normal", "values": {"work_of_separation_J_per_m2": 3.46, "shortest_distance_across_A": 2.44, "contact_potential_eV": 0.5}, "standard_errors": {}, "definitions": {"work_of_separation_J_per_m2": "The energy to part the interface into two relaxed slabs, with the film still strained.", "shortest_distance_across_A": "The shortest distance between an atom of the substrate and one of the film.", "contact_potential_eV": "The film's work function less the substrate's, on the bare faces that join."}, "search": ["the learned potential PET-MAD, with D3's dispersion, relaxed 32 placings of 2 pairs of endings, and has a work of separation of 3.69 J/m² for this one", "CuAu ends, before relaxing and in one cell of its face, in Cu, Au at 1.7 Å", "FeRh ends, before relaxing and in one cell of its face, in FeRh, FeRh at 2.1 Å", "the potential has no spin, and was given V in place of Fe", "in the search, magnetic FeRh kept its bulk's structure throughout"], "other_endings": ["in the same DFT with CuAu ending in Au, Cu at 1.7 Å, which ranks 0.54 J/m² behind: contact potential −0.14 eV and work of separation 2.92 J/m², with a bare work function of 5.01 eV for CuAu and Rh–Au nearest across (its joined cell's furthest atom, of Rh, moved 0.15 Å)"], "bonding": "shortest distance across 2.44 Å (Rh–Cu, the film's atom first); contacts within 1.17 times their covalent radii and 0.7 Å of both atoms' shortest: Rh–Cu 11.9 per nm² at 2.44–2.70 Å, Fe–Cu 23.8 per nm² at 2.46–2.73 Å", "magnetism": ["bulk FeRh is ferromagnetic, with 3.4 µB on Fe and 1.1 µB on Rh and 4.4 µB for each formula unit, which came lowest from 4 collinear starts in VASP's r²SCAN before it was relaxed, by 55 meV for each magnetic atom; longer and non-collinear orders weren't tried, and the real crystal's may differ", "in our DFT code's spheres, which differ from VASP's, its magnetic atoms nearest the interface have 3.3 to 3.4 µB on Fe, against 3.4 µB on Fe at the bare face; inside the slab they have 3.4 µB on Fe", "with spins started as in the bulk, the joined cell has 52.3 µB, and its parts 52.4"], "moments_of_the_structures_atoms_bohr_magnetons": [0.0, 0.0, 0.0, 0.0, -0.0, 0.0, -0.0, 0.04, -0.0, 0.0, 0.0, 0.0, 0.0, 0.0, -0.0, 0.04, 0.0, 0.0, 0.0, 0.0, 0.0, 0.0, -0.0, 0.08, 3.44, 1.01, 3.44, 1.07, 3.43, 1.08, 3.44, 1.09, 3.41, 1.07, 3.43, 0.91, 3.45, 1.01, 3.44, 1.07, 3.43, 1.08, 3.42, 1.09, 3.42, 1.08, 3.33, 0.9], "structure": {"cell_A": [[2.898, 0.0, 0.0], [0.0, 8.694, 0.0], [0.0, 0.0, 38.4]], "symbols": "Au Cu Au Cu Au Cu Au Cu Au Cu Au Cu Au Cu Au Cu Au Cu Au Cu Au Cu Au Cu Fe Rh Fe Rh Fe Rh Fe Rh Fe Rh Fe Rh Fe Rh Fe Rh Fe Rh Fe Rh Fe Rh Fe Rh", "substrate_atoms": 24, "positions_from_the_learned_potential_A": [[1.45, 1.45, 6.91], [2.9, 8.69, 8.56], [1.45, 1.45, 10.28], [0.0, 0.0, 11.98], [1.45, 1.45, 13.7], [0.0, 8.54, 15.44], [1.46, 1.47, 16.89], [0.02, 0.33, 18.72], [1.45, 4.34, 6.91], [2.9, 2.9, 8.56], [1.45, 4.35, 10.28], [0.0, 2.9, 11.98], [1.45, 4.35, 13.7], [0.0, 2.96, 15.34], [1.44, 4.34, 17.08], [2.89, 2.77, 18.74], [1.45, 7.24, 6.91], [2.9, 5.79, 8.56], [1.45, 7.25, 10.28], [0.0, 5.8, 11.98], [1.45, 7.24, 13.7], [2.89, 5.86, 15.46], [1.45, 7.22, 17.35], [2.88, 5.56, 18.92], [1.41, 8.17, 31.49], [2.86, 1.65, 31.49], [1.41, 1.65, 29.38], [2.86, 8.17, 29.38], [1.41, 8.17, 27.27], [2.86, 1.65, 27.27], [1.41, 1.65, 25.16], [2.86, 8.17, 25.16], [1.41, 8.17, 23.05], [2.86, 1.65, 23.05], [1.41, 1.65, 20.94], [2.86, 8.17, 20.94], [1.41, 3.83, 31.49], [2.86, 6.0, 31.49], [1.41, 6.0, 29.38], [2.86, 3.83, 29.38], [1.41, 3.83, 27.27], [2.86, 6.0, 27.27], [1.41, 6.0, 25.16], [2.86, 3.83, 25.16], [1.41, 3.83, 23.05], [2.86, 6.0, 23.05], [1.41, 6.0, 20.94], [2.86, 3.83, 20.94]], "relaxed_positions_A": [[1.45, 1.45, 6.91], [2.9, 8.69, 8.56], [1.45, 1.45, 10.28], [0.0, 0.0, 11.98], [1.45, 1.45, 13.7], [0.0, 8.55, 15.46], [1.45, 1.45, 16.97], [0.01, 0.28, 18.83], [1.45, 4.34, 6.91], [2.9, 2.9, 8.56], [1.45, 4.35, 10.28], [0.0, 2.9, 11.98], [1.45, 4.35, 13.7], [-0.0, 2.96, 15.38], [1.44, 4.35, 17.17], [2.89, 2.79, 18.81], [1.45, 7.24, 6.91], [2.9, 5.79, 8.56], [1.45, 7.25, 10.28], [0.0, 5.8, 11.98], [1.45, 7.24, 13.7], [2.9, 5.86, 15.49], [1.45, 7.23, 17.4], [2.88, 5.59, 19.01], [1.42, 8.12, 31.51], [2.87, 1.6, 31.51], [1.42, 1.6, 29.4], [2.87, 8.12, 29.4], [1.42, 8.12, 27.3], [2.87, 1.6, 27.3], [1.42, 1.6, 25.14], [2.87, 8.13, 25.19], [1.42, 8.13, 23.08], [2.87, 1.6, 22.98], [1.43, 1.59, 20.71], [2.87, 8.06, 21.08], [1.42, 3.78, 31.51], [2.87, 5.95, 31.51], [1.42, 5.95, 29.4], [2.87, 3.78, 29.4], [1.42, 3.78, 27.3], [2.87, 5.95, 27.3], [1.42, 5.94, 25.2], [2.87, 3.76, 25.18], [1.42, 3.77, 23.05], [2.87, 5.94, 23.12], [1.43, 5.97, 20.96], [2.87, 3.83, 21.05]], "largest_force_eV_per_A": 0.047}, "notes_on_the_results": {"warnings": ["Real FeRh is ferromagnetic only above about 370 K, and an antiferromagnet below that (Barton et al., Sci. Rep. 7, 44397).", "The calculated cell of CuAu differs in shape from its measured one by over 5%, so the fit and the strains may not be the real crystal's."]}, "run_times": ["structure search with the learned potential PET-MAD and D3 (48 atoms): 102 s on 16 vCPUs (AMD EPYC).", "r²SCAN+rVV10 relaxation of a slab in our DFT code, 5 runs (24 to 48 atoms): 30 to 670 s each on 16 vCPUs (AMD EPYC).", "r²SCAN+rVV10 single point of a slab in our DFT code, 5 runs (24 to 48 atoms): 37 to 282 s each on 16 vCPUs (AMD EPYC)."]}